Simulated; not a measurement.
{"formula": "Cm2CCl2", "space_group": "P-3m1", "property": "band gap", "method": {"name": "HSE06, without phonons or spin–orbit coupling", "program": "dft", "known_error": "We have no test on such magnets, and in our tests on four magnetic dioxides of actinides HSE06 missed the measured gap by 0.3 eV on average."}, "notes": ["The least direct gap is taken within one spin.", "HSE06 with spin–orbit coupling isn't set up here for magnets.", "The remaining notes are on the crystal's structure and ground state.", "Nearly all the compounds of Cm from which the hull is built are copies of like elements' compounds, so a missing competing phase is likelier than usual.", "Without a U, r²SCAN+rVV10 can turn an insulating oxide or halide with moments into a metal."], "caution": "The crystal's structure or ground state is in some doubt; see the notes after the results.", "values": {"band_gap_eV": 0.38, "gap_type": "indirect", "valence_top_at": "Γ", "conduction_bottom_at": "M", "least_direct_gap_eV": 0.43, "least_direct_gap_at": "M", "band_gap_with_spin_orbit_eV": null}, "structure": {"cell": {"a": 3.781, "c": 9.284}, "sites": [["Cm", "2d", "1/3", "2/3", 0.1492], ["C", "1a", 0, 0, 0], ["Cl", "2d", "1/3", "2/3", 0.6586]], "relaxed_in": "r²SCAN+rVV10", "starting_structure": "a guess, made by putting other elements into a known structure and scaling its cell"}, "ground_state": {"method": "r²SCAN+rVV10", "program": "dft", "energy_above_hull_meV_per_atom": 34, "band_gap_eV": 0.0, "band_gap_with_spin_orbit_eV": 0.0, "magnetic_order": "ferromagnetic", "kind_of_order_is_decided_in_this_method": false}, "notes_on_the_results": {"notes": ["Both edges belong to the majority spin.", "The remaining notes are on the crystal's structure and ground state.", "The magnetic order is undecided, since the lowest states are too close to rank with confidence.", "r²SCAN+rVV10 can choose the wrong magnetic order in a metal."]}, "run_times": {"this_property": ["HSE06 single point with band energies, 3 runs (5 atoms, 144 k-points, spin-polarised): from 68 s (bands at 3 k-points) to 1.9 min (bands at 6 k-points) on 16 vCPUs (Intel Xeon), summing to 4.1 min.", "PBEsol+U single point, 2 runs (5 atoms, 36 k-points, spin-polarised): 5 s each on 4 vCPUs (Intel Xeon).", "PBEsol+U search for the lowest filling of the orbitals (5 atoms, 36 k-points, spin-polarised, light settings): 5 s on 4 vCPUs (Intel Xeon).", "Together these used 67 vCPU-minutes."]}}